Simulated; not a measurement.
{"formula": "HfMn2Pd9", "space_group": "P4/mmm", "property": "altermagnetism and spin splitting", "method": {"name": "r²SCAN", "program": "dft", "known_error": "Its classing of a given order agreed with a second analysis for all 137 antiferromagnets in our tests, so it is as sure as the calculated order and structure."}, "notes": ["The values leave out spin–orbit coupling.", "The remaining notes are on the crystal's structure and ground state.", "r²SCAN can give a metal moments that are too large, or that the real one lacks, and can choose the wrong order."], "values": {"is_altermagnet": false, "largest_spin_moment_within_a_sphere_μB": 4.17}, "structure": {"cell": {"a": 3.944, "c": 11.717}, "sites": [["Hf", "1a", 0, 0, 0], ["Mn", "2g", 0, 0, 0.3381], ["Pd", "1c", 0.5, 0.5, 0], ["Pd", "2e", 0, 0.5, 0.5], ["Pd", "2h", 0.5, 0.5, 0.334], ["Pd", "4i", 0, 0.5, 0.1687]], "relaxed_in": "r²SCAN", "starting_structure": "a calculated one from the Alexandria database"}, "ground_state": {"method": "r²SCAN", "program": "dft", "energy_above_hull_meV_per_atom": 7, "magnetic_order": "antiferromagnetic"}, "notes_on_the_results": {"notes": ["In the calculated order, spins are parallel out to 7.89 Å, and opposed in all of the Mn–Mn pairs at 7.92 Å and in none at 8.75 Å. The real crystal's pattern can be another.", "It isn't an altermagnet, since a translation takes one spin's atoms to the other's, which makes the two spins' bands the same at every k-point. None of the orders that were searched is one."]}}